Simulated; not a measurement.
{"formula": "PrSeF", "space_group": "P4/nmm", "property": "refractive index and optical absorption", "method": {"name": "r²SCAN by independent particles, moved to HSE06's gap, without excitons, local fields, phonons or spin–orbit coupling", "program": "our DFT code", "known_error": "We have no test with 4f electrons held in the core, and in our tests on 54 other crystals with direct gaps over 1.2 eV, it missed the refractive index measured below the gap by 3% on average."}, "notes": ["The 4f electrons of Pr are held in the core, so every transition from or to them is missing, and the real crystal can absorb light below these onsets.", "The onsets share the error of HSE06's gap. In our tests on six semiconductors with 4f electrons in the core, HSE06's gap was narrower than the measured one, mostly an edge of absorption, by 0.35 eV on average and by up to 0.6.", "The remaining notes are on the crystal's structure and ground state.", "Pr is calculated as trivalent, with its 4f electrons held in the core, so their moment and levels are left out. Its PAW file is pslibrary's, regenerated with an added f projector that was set by agreement with VASP.", "Pr's filled 4f level can really lie above the anions' bands, and narrow the gap greatly.", "The gap in r²SCAN is typically 20 to 30% too narrow, by our tests."], "caution": "Some of these results are doubtful; see the notes after them.", "values": {"refractive_index_at_long_wavelengths": 2.46, "electronic_permittivity": 6.05, "refractive_index_at_589_nm": 2.66, "refractive_index_at_589_nm_by_polarisation": {"across c": 2.76, "along c": 2.44}, "birefringence_at_long_wavelengths": 0.201, "birefringence_at_589_nm": 0.322, "abbe_number": null, "onset_of_direct_absorption_at_1_per_μm_eV": 2.14, "onset_above_band_gap_eV": 0.38, "onset_of_direct_absorption_at_10_per_μm_eV": 3.81, "direct_absorption_at_589_nm_per_μm": 0.8, "efficiency_of_an_ideal_solar_cell_0.5_μm_thick_by_direct_absorption_percent": 17.1}, "structure": {"origin_choice": 2, "cell": {"a": 4.085, "c": 7.183}, "sites": [["Pr", "2c", 0.25, 0.25, 0.2173], ["Se", "2c", 0.25, 0.25, 0.6483], ["F", "2a", 0.75, 0.25, 0]], "relaxed_in": "r²SCAN", "starting_structure": "a calculated one, made by putting other elements into a structure from the Materials Project or the Crystallography Open Database and relaxing it with the learned potential PET-OMat"}, "ground_state": {"method": "r²SCAN", "program": "our DFT code", "energy_above_hull_meV_per_atom": 0, "magnetic_order_without_4f_moments": "none"}, "notes_on_the_results": {"notes": ["Every transition is moved up by 0.37 eV, which makes the least direct gap 1.76 eV, as in HSE06. That is also its band gap.", "The transition across r²SCAN's least direct gap, at Γ, is forbidden or nearly so: its Kane energy 2|p|²/m is under 0.01 eV. The first transition at that point whose mean Kane energy is 1 eV or more lies 1.58 eV higher.", "Direct absorption that is under 1 per μm, but can still matter in a thick piece, begins at the least direct gap of 1.76 eV.", "Some polarisation reaches 1 per μm at 2.09 eV, and at 3.19 eV all of them do, a spread of 1.10 eV. By axis, it is first reached at 2.09 eV across c and 3.19 eV along c.", "Up to 9 eV, the mean ε₂, smoothed by 0.1 eV, has a peak of 15 at 5.7 eV.", "Light of 589 nm lies above the direct gap, so the index there is the real part of a complex one, which we haven't tested and which can change fast with the wavelength. The mean index rises by 0.0693 from 656 to 486 nm, for an Abbe number of 23.9, which doesn't count, since the crystal absorbs at or near those wavelengths.", "Sunlight (AM1.5G) offers 20.7 mA/cm² above the band gap of 1.76 eV, of which a film 500 nm thick on a mirror, with no reflection at its front, absorbs 12.8. With only the radiative loss of a perfect absorber with that gap, a film's efficiency would be 17.1%.", "The remaining notes are on the crystal's structure and ground state.", "Only estimates put some other structures of this formula higher, so one may still be lower. They rest partly on a stored DFT result in VASP's r²SCAN+D4, shifted by a fit to the scale of our DFT code's r²SCAN, and partly on a structure that a learned potential relaxed, and DFT didn't."]}, "run_times": {"this_property": ["Our DFT code, HSE06 single point (6 atoms, 128 k-points): 11 s on 16 vCPUs (AMD EPYC).", "Our DFT code, r²SCAN single point with independent-particle optics (6 atoms, 128 k-points, 68 bands, k·p interpolation between the k-points): 31 s on 4 vCPUs (Intel Xeon).", "Our DFT code, r²SCAN single point with independent-particle optics (6 atoms, 128 k-points, 1 k-point for the optics, 20 empty bands): 13 s on 4 vCPUs (Intel Xeon).", "Together these used 5.9 vCPU-minutes."]}}